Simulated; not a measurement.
{"material": "amorphous Nb₀.₇La₀.₃O₂.₂ on 4H-SiC", "family": "amorphous insulators on GaN and silicon carbide", "design": {"channel": "4H-SiC", "host": "Nb", "guest": "La", "share": 0.3, "nitrogen": 0}, "what": "one cell of amorphous Nb₀.₇La₀.₃O₂.₂", "formula": "La9Nb21O66", "method": "Quenched from the melt with the learned potential PET-MAD, which also gave the vibrations, and relaxed with its cell in r²SCAN (our DFT code). The gap with vibrations is from one snapshot, so its difference from the gap at rest is noisy. A gap is at Γ. It passes over one filled level for every 20 anions, and up to as many empty ones that are spread over fewer than ten atoms. The number of empty levels that are passed over is 0 in r²SCAN, 0 in HSE06, and in dielectric-dependent PBE0 0 at rest and 3 in the snapshot. So those four gaps may not all end on the same level. With no empty level passed over in each, and the same filled ones, the gaps would be 3.53, 4.56, 5.30 and 5.05 eV. Our DFT code is version 0.2.0, and VASP is version 6.6.1, in our patched build r10. PET-MAD gives forces in two ways, as the gradient of its energy and by a quicker direct prediction, which needn't agree with it. This cell was quenched with the gradient, and the glasses in the method's own check against measurements with the direct forces. The optical permittivity is from r²SCAN in VASP.", "check_against_measurements": {"summary": "Barriers for holes were compared with 18 photoemission values from three groups, mostly of simple oxides on GaN. A change of insulator within one group's values was 0.63 eV off, against 1.03 eV for predicting no change, but among the metal oxides alone it was hardly better than predicting no change. Barriers for electrons failed the same check (1.6 eV off, no better than no change), and oxynitrides, the interface's own dipole and the other properties are unchecked.", "properties": {"barrier for holes": {"bar": "missed, with an error in a change of 0.63 eV, where 0.5 was allowed and predicting no change gives 1.03", "least_change_taken_as_resolved": "0.65 eV"}}, "failed": {"barrier for electrons": "an error in a change of 1.63 eV, against a bar of 0.50 and 1.60 for predicting no change"}}, "known_limit": "Against 12 measured cases on GaN and SiC, ten of this method's conduction edges were within about 0.8 eV, as often high as low. MgO's was about 3 eV too low, and that of an oxide of Al and Ti 1.5 eV too high. So a change in the barrier for electrons between insulators was no better than predicting none.", "caveats": ["By our own rule, a cell is partly crystallised if its cations' strongest Bragg peak is over half a perfect crystal's. Glassy ones have 0.15 to 0.4 of it, and some lie between.", "The hybrid's gaps of these glasses can miss those of real films by about 2 eV either way. Silica's is 9.9 eV against a measured 8.9 (Afanas'ev and Stesmans, 2000), and MgO's barriers on GaN are 2.3 eV for holes and 0.1 for electrons, against a measured 1.2 and 2.8 (Supardan and colleagues, 2019)."], "quench_ps": 14.1, "partly_crystallised": false, "density_g_cm3": 4.686, "optical_permittivity_zz": 4.047, "gap_ev": {"r2scan": 3.529, "hse06": 4.558, "dielectric_dependent_pbe0": 5.297, "dielectric_dependent_pbe0_with_vibrations": null}, "cations": {"La": {"anions_around": 7.778, "median_bond_angstrom": 2.521}, "Nb": {"anions_around": 5.429, "median_bond_angstrom": 1.943}}, "largest_force_left_ev_angstrom": 0.033, "structure_from_learned_potential": {"lattice_angstrom": [[11.595, 0.0, 0.0], [0.0, 11.595, 0.0], [0.0, 0.0, 11.595]], "sites_fractional": [["O", 0.0539, 0.4136, 0.7576], ["Nb", 0.1637, 0.8093, 0.7258], ["O", 0.6134, 0.2946, 0.9992], ["O", 0.767, 0.8722, 0.2979], ["Nb", 0.694, 0.5801, 0.2441], ["Nb", 0.3772, 0.9203, 0.1751], ["O", 0.2863, 0.1513, 0.7932], ["O", 0.198, 0.7458, 0.3568], ["O", 0.0257, 0.0706, 0.5389], ["O", 0.9171, 0.6245, 0.7964], ["Nb", 0.238, 0.2682, 0.4909], ["O", 0.2751, 0.4699, 0.8082], ["Nb", 0.9741, 0.3146, 0.8441], ["O", 0.8723, 0.9679, 0.8181], ["O", 0.7146, 0.4687, 0.3769], ["La", 0.2763, 0.6289, 0.9559], ["Nb", 0.5351, 0.4163, 0.0999], ["O", 0.106, 0.5441, 0.2797], ["Nb", 0.7322, 0.919, 0.7543], ["O", 0.9101, 0.4461, 0.2143], ["O", 0.2888, 0.6192, 0.1737], ["La", 0.2151, 0.0227, 0.9317], ["O", 0.6657, 0.1074, 0.8288], ["O", 0.3059, 0.2855, 0.9958], ["O", 0.008, 0.8212, 0.6657], ["O", 0.7766, 0.7853, 0.6851], ["O", 0.1571, 0.4299, 0.4818], ["O", 0.0817, 0.2098, 0.9155], ["O", 0.3625, 0.0474, 0.0724], ["O", 0.427, 0.6932, 0.8215], ["La", 0.2982, 0.2029, 0.1903], ["O", 0.3129, 0.1328, 0.54], ["O", 0.4847, 0.2858, 0.1909], ["O", 0.1233, 0.3259, 0.1582], ["O", 0.0023, 0.7685, 0.1977], ["O", 0.1436, 0.1849, 0.3851], ["O", 0.094, 0.605, 0.0569], ["O", 0.0348, 0.5733, 0.5903], ["O", 0.8134, 0.0029, 0.6124], ["Nb", 0.6513, 0.5852, 0.5169], ["La", 0.4597, 0.1117, 0.6957], ["La", 0.5672, 0.3262, 0.3811], ["O", 0.5882, 0.1688, 0.5251], ["O", 0.4535, 0.3088, 0.784], ["O", 0.174, 0.6485, 0.7404], ["Nb", 0.5988, 0.8388, 0.2761], ["O", 0.002, 0.9571, 0.3523], ["Nb", 0.0423, 0.4728, 0.1407], ["Nb", 0.9128, 0.6784, 0.6592], ["O", 0.2567, 0.8576, 0.6092], ["O", 0.9506, 0.1847, 0.7343], ["O", 0.3143, 0.5539, 0.5832], ["O", 0.9335, 0.7358, 0.458], ["O", 0.5952, 0.9404, 0.4198], ["O", 0.4109, 0.9588, 0.8252], ["Nb", 0.0134, 0.2122, 0.0869], ["La", 0.9422, 0.5043, 0.4135], ["O", 0.1098, 0.9876, 0.7567], ["O", 0.4358, 0.8068, 0.2907], ["O", 0.633, 0.716, 0.172], ["La", 0.3064, 0.5534, 0.3702], ["O", 0.226, 0.8508, 0.1323], ["O", 0.9357, 0.2926, 0.4488], ["O", 0.1226, 0.1005, 0.1041], ["O", 0.518, 0.4966, 0.251], ["O", 0.3174, 0.0166, 0.292], ["La", 0.4649, 0.516, 0.7204], ["O", 0.4464, 0.494, 0.9967], ["O", 0.4217, 0.8073, 0.0306], ["O", 0.688, 0.4825, 0.1113], ["O", 0.8049, 0.571, 0.5706], ["O", 0.8038, 0.3313, 0.8323], ["O", 0.8621, 0.1754, 0.0045], ["Nb", 0.4784, 0.8302, 0.8859], ["O", 0.5852, 0.6528, 0.6403], ["Nb", 0.1606, 0.7188, 0.2045], ["O", 0.3509, 0.3326, 0.3925], ["Nb", 0.174, 0.4958, 0.6455], ["O", 0.7951, 0.1049, 0.4096], ["O", 0.6392, 0.8535, 0.8769], ["O", 0.9787, 0.3787, 0.0013], ["O", 0.2355, 0.3271, 0.6511], ["Nb", 0.728, 0.2192, 0.9206], ["Nb", 0.9157, 0.8196, 0.3266], ["Nb", 0.3034, 0.3038, 0.841], ["Nb", 0.97, 0.0343, 0.6913], ["O", 0.2164, 0.8233, 0.8797], ["La", 0.1934, 0.9624, 0.4447], ["O", 0.5503, 0.9504, 0.1741], ["O", 0.8329, 0.6446, 0.2785], ["O", 0.6053, 0.9699, 0.6519], ["O", 0.6196, 0.6798, 0.3893], ["Nb", 0.6793, 0.0382, 0.5089], ["O", 0.9457, 0.1788, 0.2324], ["Nb", 0.9544, 0.1501, 0.3955], ["O", 0.547, 0.4575, 0.5342]]}, "structure_after_r2scan": {"lattice_angstrom": [[11.783, 0.129, -0.231], [0.129, 10.855, 0.277], [-0.231, 0.277, 11.807]], "sites_fractional": [["O", 0.1168, 0.3762, 0.7774], ["Nb", 0.1577, 0.8166, 0.7241], ["O", 0.6124, 0.2844, 0.9978], ["O", 0.7648, 0.9001, 0.3042], ["Nb", 0.7209, 0.5648, 0.2347], ["Nb", 0.3727, 0.9194, 0.1651], ["O", 0.2651, 0.1479, 0.8037], ["O", 0.2242, 0.7513, 0.349], ["O", 0.9975, 0.0703, 0.5273], ["O", 0.9286, 0.5228, 0.7987], ["Nb", 0.256, 0.2768, 0.4806], ["O", 0.303, 0.4857, 0.7997], ["Nb", 0.9728, 0.3369, 0.8332], ["O", 0.8713, 0.9863, 0.8151], ["O", 0.7326, 0.4649, 0.383], ["La", 0.2826, 0.6292, 0.9587], ["Nb", 0.5458, 0.4054, 0.0956], ["O", 0.0848, 0.5521, 0.2661], ["Nb", 0.7365, 0.9121, 0.7692], ["O", 0.877, 0.4931, 0.1923], ["O", 0.2924, 0.5994, 0.1868], ["La", 0.1815, 0.022, 0.9441], ["O", 0.659, 0.09, 0.8238], ["O", 0.2651, 0.3032, 0.9946], ["O", 0.9982, 0.7974, 0.6845], ["O", 0.794, 0.758, 0.732], ["O", 0.1488, 0.414, 0.5009], ["O", 0.0282, 0.1911, 0.918], ["O", 0.3441, 0.056, 0.0637], ["O", 0.4489, 0.6809, 0.8267], ["La", 0.2805, 0.2194, 0.1908], ["O", 0.3037, 0.1183, 0.5437], ["O", 0.4848, 0.2803, 0.1934], ["O", 0.0893, 0.3309, 0.1639], ["O", 0.0121, 0.7871, 0.193], ["O", 0.1696, 0.195, 0.3713], ["O", 0.097, 0.6069, 0.0467], ["O", 0.04, 0.5657, 0.6038], ["O", 0.8026, 0.9978, 0.6139], ["Nb", 0.6645, 0.5805, 0.5115], ["La", 0.4381, 0.1081, 0.7032], ["La", 0.578, 0.3082, 0.3768], ["O", 0.568, 0.1693, 0.5466], ["O", 0.4499, 0.293, 0.8113], ["O", 0.1726, 0.6454, 0.7457], ["Nb", 0.6108, 0.8524, 0.276], ["O", 0.9862, 0.992, 0.3305], ["Nb", 0.0174, 0.4872, 0.1272], ["Nb", 0.9178, 0.6447, 0.686], ["O", 0.2404, 0.8641, 0.6046], ["O", 0.9472, 0.2237, 0.7045], ["O", 0.3164, 0.5775, 0.5741], ["O", 0.9939, 0.7628, 0.4392], ["O", 0.5804, 0.9496, 0.4167], ["O", 0.4245, 0.9494, 0.8348], ["Nb", 0.9835, 0.2083, 0.0867], ["La", 0.9629, 0.512, 0.4215], ["O", 0.0921, 0.9961, 0.7476], ["O", 0.4467, 0.794, 0.2787], ["O", 0.6552, 0.7201, 0.1825], ["La", 0.3973, 0.6052, 0.3615], ["O", 0.2302, 0.8401, 0.1162], ["O", 0.9439, 0.296, 0.4244], ["O", 0.1004, 0.0981, 0.1165], ["O", 0.5544, 0.4965, 0.249], ["O", 0.3143, 0.0105, 0.2815], ["La", 0.4744, 0.4991, 0.7101], ["O", 0.4419, 0.4901, 0.0078], ["O", 0.4288, 0.7916, 0.0359], ["O", 0.6896, 0.4876, 0.0938], ["O", 0.8252, 0.5872, 0.5626], ["O", 0.7991, 0.3167, 0.8323], ["O", 0.8363, 0.1428, 0.0205], ["Nb", 0.4984, 0.816, 0.9], ["O", 0.619, 0.6241, 0.6488], ["Nb", 0.1665, 0.7062, 0.2123], ["O", 0.3657, 0.3407, 0.386], ["Nb", 0.1983, 0.4992, 0.6441], ["O", 0.7519, 0.1389, 0.4184], ["O", 0.6582, 0.8432, 0.8956], ["O", 0.9578, 0.3822, 0.9974], ["O", 0.2971, 0.3381, 0.642], ["Nb", 0.7225, 0.2023, 0.9187], ["Nb", 0.9208, 0.8257, 0.3139], ["Nb", 0.2935, 0.3081, 0.8437], ["Nb", 0.9557, 0.0576, 0.6806], ["O", 0.2166, 0.828, 0.8747], ["La", 0.1809, 0.9736, 0.4326], ["O", 0.5436, 0.963, 0.1701], ["O", 0.8348, 0.667, 0.3113], ["O", 0.6027, 0.9419, 0.6587], ["O", 0.6075, 0.6964, 0.4061], ["Nb", 0.6577, 0.0313, 0.5255], ["O", 0.9009, 0.1958, 0.2228], ["Nb", 0.9085, 0.1465, 0.3814], ["O", 0.5445, 0.4627, 0.5097]]}, "notes_on_the_results": {"why_null": "Values of dielectric_dependent_pbe0_with_vibrations that aren't known to be sound are left out."}, "run_times": ["r²SCAN and HSE06 on the channel's crystal in our DFT code (8 atoms): 8 s on 16 vCPUs (Intel Xeon).", "melt and quench of the insulator on the channel with PET-MAD, 10 runs (276 atoms): 1,242 to 2,063 s each on 16 vCPUs (AMD EPYC).", "r²SCAN relaxation of the stack in our DFT code, 10 runs (372 atoms): 257 to 844 s each on 16 vCPUs (AMD EPYC, Intel Xeon).", "melt, quench and vibrations of the glass with PET-MAD, on its energy's gradient, 6 runs (96 atoms): 3,297 to 3,760 s each on 4 vCPUs (AMD EPYC).", "r²SCAN relaxation of the glass in our DFT code, 6 runs (96 atoms): 187 to 594 s each on 16 vCPUs (AMD EPYC).", "levels of the glass in our DFT code, once with HSE06 and twice with dielectric-dependent PBE0, 6 runs (96 atoms): 246 to 633 s each on 16 vCPUs (AMD EPYC, Intel Xeon)."]}